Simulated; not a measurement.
{"material": "amorphous HfO₂", "defect": "electrons trapped by the film itself, singly and as a closed-shell pair", "method": "These results are calculated by density functional theory, in the hybrid HSE06 unless a key names another functional. The film is modelled by 6 periodic cells, with no surface, which were chosen from 12 for a low energy and a wide gap. First the learned potential PET-MAD-S 1.6 quenched them from the melt at about 70 K/ps, with springs to keep hot anions from pairing. r²SCAN then aged each by keeping whichever of over 100 local disturbances lowered it, and r²SCAN+rVV10 relaxed it to zero stress. Plain r²SCAN then relaxed its atoms once more. Each site is one cell, with the deepest trap that was found in it at each charge. A pair can lie elsewhere than a single carrier, or switch several bonds, so U needn't be one trap's. Our plane-wave PAW DFT code relaxed each charge at fixed volume and spin, first in r²SCAN (500 eV) from distorted starts and from the neighbouring charges' structures, and then in HSE06 (450 eV) from the best of those, at Γ. Spin–orbit coupling and zero-point motion are left out. Charged cells have Kumagai and Oba's correction, and vertical levels that of Gake et al., both in our own code, with the film's dielectric constants from perturbation theory in r²SCAN, at Γ in one to three of its cells.", "known_error": "In our tests, mostly on vacancies, H and main-group guests in oxides and nitrides, a site's thermodynamic level in HSE06 moved by 0.05 eV in VASP at the same structures (root mean square), by 0.2 in a cell four times as large, and by 0.2 with 60% more starts, which moved a mean of six sites by 0.1. Most hardly moved, and a few by 1 eV or more. Those starts moved HSE06's vertical levels by 0.4 eV, and formation energies in both HSE06 and r²SCAN by 0.2, apart from two sites in Si₃N₄. Where we compared them, HSE06's gaps of such cells lay from about 1.5 eV under measured ones (SiO₂ and AlN) to about 1 over (Nb₂O₅), so whether a level near an edge is in a real film's gap isn't settled.", "check_against_measurements": "In HSE06, eleven vertical levels in amorphous oxides were 0.9 eV from measured absorption, photoemission and detrapping energies (root mean square), which misses our bar of 0.6, though an absorption also has the attraction that these leave out. The error in a change was 1.2 eV, against 2.1 for predicting none. HSE06's thermodynamic levels in two silicate glasses failed against redox potentials in melts: under 80% of pairs were in order, and changes were worse than predicting none. A melt compensates each charge and these cells don't, and the errors follow the defect's charge, by about 1 eV for each unit.", "definitions": "A level is the Fermi level at which two relaxed charges are equal in energy, whatever barrier lies between them. A vertical level keeps the atoms of its first charge, and has no attraction between electron and hole. Each method's edges are its own highest filled and lowest empty levels of the same cell with nothing added. They can be tail states, and they and the film's own traps can lie on the miscoordinated atoms that a fast quench leaves. U is the level at which a charge gains an electron less that at which it loses one. A carrier counts as spread if under about half of it lies in a sphere of 15 atoms' volume. So small a cell can't hold a shallow, hydrogen-like state. A state with no unpaired electron is spin-restricted. Each method has its own state of each charge, which is the lowest that it found, except that one with a spread carrier has to be 0.7 eV lower to count. Charges that weren't tried can be lower, as the film itself can trap further carriers. A bond is any contact within 0.45 Å of the covalent radii's sum that no third atom bridges at over 80°. An atom's spin or share is that in its Voronoi cell.", "charges_tried": ["0", "−1", "−2"], "site": "2 of 6", "caution": "Some of these results are doubtful; see the notes after them.", "the_host_cells_atoms_by_number_of_bonds_in_r2scan": {"Hf": {"6": 9, "7": 20, "8": 6, "9": 1}, "O": {"2": 1, "3": 37, "4": 32, "5": 2}}, "structure_before_relaxing_made_from_the_r2scan_host": {"lattice_angstrom": [[10.716, 0.198, -0.135], [0.195, 10.856, 0.181], [-0.131, 0.181, 10.721]], "positions_angstrom": {"Hf1": [1.67, 3.96, 5.41], "Hf2": [6.84, 9.04, 3.73], "Hf3": [1.4, 0.49, 5.13], "Hf4": [10.37, 1.7, 2.47], "Hf5": [6.75, 5.89, 2.44], "Hf6": [5.94, 1.47, 8.75], "Hf7": [9.3, 11.17, 10.78], "Hf8": [10.06, 5.91, 7.61], "Hf9": [9.34, 3.9, 4.69], "Hf10": [2.89, 4.46, 9.14], "Hf11": [5.9, 4.32, 7.35], "Hf12": [5.94, 4.17, 10.67], "Hf13": [2.96, 1.64, 7.52], "Hf14": [10.06, 9.2, 4.92], "Hf15": [5.26, 6.97, 9.06], "Hf16": [3.14, 9.58, 9.57], "Hf17": [7.66, 6.71, 5.67], "Hf18": [6.6, 9.41, 0.5], "Hf19": [2.44, 4.19, 1.81], "Hf20": [4.82, 9.37, 6.46], "Hf21": [9.97, 4.2, 0.06], "Hf22": [1.61, 8.99, 2.24], "Hf23": [10.19, 6.52, 2.88], "Hf24": [7.77, 9.19, 8.01], "Hf25": [6.88, 1.93, 2.2], "Hf26": [0.23, 10.12, 8.13], "Hf27": [4.4, 6.13, 4.87], "Hf28": [4.11, 7.13, 1.28], "Hf29": [2.0, 7.46, 6.84], "Hf30": [1.72, 1.21, 0.14], "Hf31": [8.98, 7.84, 10.76], "Hf32": [9.47, 2.66, 7.6], "Hf33": [4.57, 2.64, 4.63], "Hf34": [1.31, 6.86, 10.36], "Hf35": [4.22, 10.75, 2.73], "Hf36": [7.54, 0.67, 5.51], "O37": [5.91, 6.32, 6.53], "O38": [1.08, 9.46, 6.24], "O39": [8.3, 10.36, 4.19], "O40": [10.89, 7.74, 1.1], "O41": [1.42, 5.94, 8.25], "O42": [3.9, 3.96, 0.49], "O43": [8.36, 4.91, 6.44], "O44": [4.77, 8.72, 10.52], "O45": [1.63, 2.27, 1.87], "O46": [2.92, 12.92, 5.52], "O47": [9.86, 4.17, 8.78], "O48": [5.77, 6.01, 0.48], "O49": [3.08, 4.05, 3.8], "O50": [10.38, 2.18, 0.23], "O51": [2.34, 2.45, 9.4], "O52": [8.77, 2.79, 3.06], "O53": [10.02, 6.48, 9.68], "O54": [5.26, 10.09, 4.49], "O55": [4.22, 5.5, 7.98], "O56": [8.57, 6.46, 1.55], "O57": [6.48, 1.84, 4.32], "O58": [3.57, 8.38, 7.98], "O59": [6.67, 10.97, 7.29], "O60": [7.33, 10.84, 9.79], "O61": [0.13, 5.08, 4.43], "O62": [7.0, 8.8, 5.87], "O63": [0.42, 2.4, 4.34], "O64": [8.83, 2.14, 5.75], "O65": [1.35, 4.74, 10.56], "O66": [10.68, 10.97, 4.02], "O67": [6.36, 8.0, 1.96], "O68": [7.37, 2.75, 7.96], "O69": [8.59, 9.35, 1.06], "O70": [3.64, 8.67, 2.54], "O71": [2.53, 3.62, 7.25], "O72": [4.54, 1.8, 2.78], "O73": [8.55, 0.98, 1.52], "O74": [10.65, 4.05, 6.44], "O75": [2.51, 5.83, 5.66], "O76": [3.22, 0.0, 0.67], "O77": [6.55, 5.36, 8.98], "O78": [4.63, 5.95, 2.85], "O79": [8.79, 7.82, 4.11], "O80": [1.26, 8.44, 8.75], "O81": [4.18, 0.38, 8.78], "O82": [0.54, 10.55, 1.32], "O83": [3.32, 10.74, 6.54], "O84": [2.19, -0.24, 3.37], "O85": [8.21, 5.38, 3.88], "O86": [5.37, 4.34, 5.25], "O87": [2.31, 6.24, 1.68], "O88": [6.34, 3.89, 2.11], "O89": [6.27, 7.04, 4.18], "O90": [4.9, 2.24, 6.76], "O91": [5.87, 8.63, 8.04], "O92": [10.81, 4.87, 1.8], "O93": [6.27, 1.91, 0.17], "O94": [0.72, 1.14, 7.0], "O95": [8.09, 4.01, 0.23], "O96": [6.27, 10.57, 2.16], "O97": [10.72, 7.36, 6.23], "O98": [2.37, 8.43, 0.4], "O99": [3.75, 7.97, 5.53], "O100": [9.25, 10.14, 6.7], "O101": [8.51, 7.34, 7.49], "O102": [0.61, 8.02, 3.7], "O103": [9.55, 9.42, 9.36], "O104": [4.92, 3.32, 8.99], "O105": [7.22, 8.08, 9.89], "O106": [3.35, 6.57, 10.04], "O107": [1.63, 10.9, 9.43], "O108": [9.58, 1.03, 8.72]}}, "gap_in_hse06_ev": 5.43, "gap_in_r2scan_ev": 4.33, "levels": [{"charges": "0/−1", "above_valence_edge_in_hse06_ev": 4.72, "below_conduction_edge_in_hse06_ev": 0.71, "above_valence_edge_in_r2scan_ev": 3.89}, {"charges": "−1/−2", "above_valence_edge_in_hse06_ev": 4.09, "below_conduction_edge_in_hse06_ev": 1.34, "above_valence_edge_in_r2scan_ev": 3.46}, {"charges": "0/−2", "above_valence_edge_in_hse06_ev": 4.4, "below_conduction_edge_in_hse06_ev": 1.03, "above_valence_edge_in_r2scan_ev": 3.68}], "vertical_levels": [{"from_charge": "−1", "to_charge": "0", "above_valence_edge_in_hse06_ev": 3.38, "below_conduction_edge_in_hse06_ev": 2.05}, {"from_charge": "−1", "to_charge": "−2", "above_valence_edge_in_hse06_ev": 5.62, "below_conduction_edge_in_hse06_ev": -0.19, "notes_on_hse06": ["Here it lies within the conduction band."]}, {"from_charge": "−2", "to_charge": "−1", "above_valence_edge_in_hse06_ev": 3.18, "below_conduction_edge_in_hse06_ev": 2.25}], "u_by_charge_in_hse06_ev": {"−1": -0.63}, "states_in_hse06": [{"charge": "0", "unpaired_electrons": 0, "lowest_of_the_charges_tried_at_fermi_levels": "below 4.40 eV", "unpaired_electrons_tried_in_either_method": [0], "starts": {"HSE06": 1, "r²SCAN": 4}, "largest_force_ev_per_angstrom": 0.016}, {"charge": "−1", "unpaired_electrons": 1, "carriers": "bound", "correction_included_in_hse06_ev": 0.09, "atoms_with_most_spin": [{"atom": "Hf16", "spin": 0.29, "bonds": "O at 2.06, O at 2.10, O at 2.15, O at 2.16, O at 2.19, O at 2.28, O at 2.40 Å"}, {"atom": "Hf26", "spin": 0.18, "bonds": "O at 2.04, O at 2.10, O at 2.11, O at 2.20, O at 2.21, O at 2.23, O at 2.24 Å"}, {"atom": "Hf13", "spin": 0.12, "bonds": "O at 2.07, O at 2.13, O at 2.14, O at 2.15, O at 2.18, O at 2.19, O at 2.23 Å"}], "other_minima": [{"uncorrected_energy_over_this_in_hse06_ev": 0.11, "unpaired_electrons": 1}], "unpaired_electrons_tried_in_either_method": [1], "starts": {"HSE06": 6, "r²SCAN": 11}, "largest_force_ev_per_angstrom": 0.04, "relaxed_positions_of_atoms_that_moved_over_0.15_angstrom": {"Hf16": [3.02, 9.67, 9.59], "Hf32": [9.27, 2.78, 7.64], "O68": [7.27, 2.86, 8.0], "O82": [0.49, 10.59, 1.57], "O83": [3.48, 10.78, 6.38], "O94": [0.89, 1.07, 7.03], "O107": [1.17, 10.81, 9.88], "O108": [9.46, 1.09, 8.61]}}, {"charge": "−2", "unpaired_electrons": 0, "carriers": "bound", "lowest_of_the_charges_tried_at_fermi_levels": "above 4.40 eV", "correction_included_in_hse06_ev": 0.28, "trapped_pairs": [{"what": "a pair of electrons", "mainly_on": [{"atom": "Hf18", "share": 0.25, "bonds": "O at 1.99, O at 2.06, O at 2.10, O at 2.11, O at 2.15, O at 2.31 Å"}, {"atom": "Hf35", "share": 0.19, "bonds": "O at 2.02, O at 2.13, O at 2.14, O at 2.14, O at 2.15, O at 2.26 Å"}, {"atom": "Hf16", "share": 0.17, "bonds": "O at 2.03, O at 2.04, O at 2.06, O at 2.10, O at 2.13, O at 2.22 Å"}]}], "unpaired_electrons_tried_in_either_method": [0], "starts": {"HSE06": 1, "r²SCAN": 17}, "largest_force_ev_per_angstrom": 0.045, "relaxed_positions_of_atoms_that_moved_over_0.15_angstrom": {"Hf1": [1.8, 4.08, 5.35], "Hf7": [8.87, 11.43, 10.78], "Hf9": [9.49, 3.96, 4.66], "Hf10": [2.78, 4.47, 9.26], "Hf11": [5.15, 4.32, 7.29], "Hf15": [5.26, 6.9, 9.21], "Hf16": [3.47, 9.9, 10.02], "Hf18": [6.46, 9.37, 0.6], "Hf19": [2.26, 4.11, 1.76], "Hf20": [4.78, 9.47, 6.57], "Hf21": [9.81, 4.36, 0.05], "Hf22": [1.56, 9.2, 2.14], "Hf23": [10.26, 6.67, 2.89], "Hf25": [6.93, 1.88, 2.43], "Hf26": [0.29, 10.02, 8.24], "Hf27": [4.52, 6.27, 4.85], "Hf29": [2.13, 7.44, 7.04], "Hf30": [1.18, 1.17, -0.11], "Hf31": [8.99, 8.03, 10.78], "Hf32": [9.83, 2.57, 7.57], "Hf33": [4.5, 2.5, 4.56], "Hf35": [4.3, 10.65, 2.52], "Hf36": [7.64, 0.86, 5.8], "O37": [5.97, 6.03, 6.4], "O39": [8.27, 10.41, 4.49], "O43": [8.72, 5.02, 6.33], "O44": [4.79, 8.44, 10.51], "O45": [1.41, 2.24, 1.64], "O47": [9.71, 4.15, 8.75], "O49": [2.95, 3.8, 3.62], "O50": [9.98, 2.34, 0.33], "O51": [1.96, 2.54, 9.25], "O55": [3.98, 5.82, 7.96], "O56": [8.59, 6.78, 1.7], "O58": [3.39, 8.74, 8.13], "O59": [6.5, 10.79, 7.21], "O60": [7.16, 10.68, 9.69], "O62": [6.98, 8.66, 5.92], "O64": [9.07, 2.24, 5.72], "O68": [7.77, 2.0, 7.78], "O69": [8.51, 9.5, 1.02], "O71": [2.98, 3.71, 7.26], "O72": [4.65, 1.71, 2.71], "O73": [8.54, 0.89, 1.78], "O74": [10.93, 4.04, 6.5], "O76": [2.69, 0.03, 0.75], "O77": [6.27, 5.13, 8.92], "O79": [8.9, 7.82, 4.23], "O80": [0.97, 8.22, 8.77], "O82": [0.27, 10.62, 1.25], "O83": [3.34, 10.85, 6.44], "O86": [4.95, 4.28, 5.19], "O91": [5.8, 8.42, 8.02], "O93": [6.85, 1.93, -0.06], "O95": [7.94, 4.57, 0.44], "O96": [6.43, 10.59, 2.32], "O97": [10.87, 7.36, 6.26], "O99": [3.8, 7.97, 5.71], "O100": [9.24, 10.24, 6.85], "O102": [0.6, 8.2, 3.65], "O103": [9.43, 9.53, 9.36], "O104": [4.82, 3.16, 9.07], "O106": [3.28, 6.45, 10.14], "O107": [1.84, 10.85, 9.25], "O108": [10.06, 1.11, 9.05]}}], "notes_on_the_results": {"caution": ["This cell began to crystallise in the search, at one charge or more, by the strength of its Bragg reflections. So its levels and bonds needn't be an amorphous film's, and its searched states are given no formation energy."]}}